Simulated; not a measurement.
{"formula": "CePt2", "space_group": "Fd-3m", "property": "relaxed structure and ground state", "method": {"name": "r²SCAN+D4", "program": "dft", "in_general": "The crystal is relaxed with density functional theory in a plane-wave PAW code, using r²SCAN+D4, with spin. That is r²SCAN, a meta-GGA functional, with the D4 correction for dispersion forces. DFT starts from a learned potential's guess (PET-MAD or PET-OMat) where that lies near the starting structure, and from the starting structure too where the guess goes far. A few collinear magnetic orders are tried wherever a moment survives, and the relaxation keeps the starting symmetry unless such an order lowers it. All this is at 0 K, for perfectly ordered crystals, without zero-point energy, spin–orbit coupling or a Hubbard U. D4 adds an attraction between pairs of atoms, whose strength goes by their elements, their numbers of neighbours and their estimated charges, and a term for triples. For many elements the pairs' strength can change abruptly with the number of neighbours, which put steps of up to 40 meV per atom in the energies of their measured crystals as we scaled the cells. Such steps turned up with Be, Na, Mg, K, Ca, Cr, Mn, Fe, Co, Ni, Rb, Sr, Tc, Ru, Pd, In, Sn, Cs, Ba, Eu, Re, Os, Tl and Pb, though seldom with some of them. Smaller ones, of up to about 7 meV per atom, also turned up with some of the other elements, most often Mo and W."}, "notes": ["r²SCAN leaves the 4f electron of trivalent Ce at the Fermi level, which can make an insulator a metal. A partly filled 4f shell has several states in r²SCAN, and a calculation can end in one that is up to 0.1 eV per atom above the lowest."], "structure": {"origin_choice": 2, "cell": {"a": 7.737}, "sites": [["Ce", "8a", 0.125, 0.125, 0.125], ["Pt", "16d", 0.5, 0.5, 0.5]], "relaxed_in": "r²SCAN+D4", "starting_structure": "a calculated one from the Materials Project", "before_relaxation": {"space_group": "Fd-3m", "origin_choice": 2, "cell": {"a": 7.762}, "sites": [["Ce", "8a", 0.125, 0.125, 0.125], ["Pt", "16d", 0.5, 0.5, 0.5]]}}, "values": {"volume_Å3_per_atom": 19.3, "density_g_per_cm3": 15.21, "formation_energy_eV_per_atom": -1.119, "band_gap_eV": 0.0, "magnetic_order": "ferromagnetic", "net_spin_moment_μB_per_formula_unit": 1.0, "largest_atomic_spin_moment_μB": 1.0}, "notes_on_the_results": {"notes": ["Relaxed CePt₂: space group Fd-3m, 6 atoms in the primitive cell, 19.30 Å³ per atom, 15.21 g/cm³", "Neighbours: Ce has 12 Pt at 3.21 Å and 4 Ce at 3.35 Å. Pt has 6 Pt at 2.74 Å and 6 Ce at 3.21 Å [icosahedron].", "Formation energy: −1.119 eV per atom, from fcc Ce (space group Fm-3m) and fcc Pt (space group Fm-3m).", "Magnetism: ferromagnetic, with a net moment of 1.00 μB per formula unit (μ₀M = 0.202 T). The moments within atomic spheres, whose radii are about 0.4 of each atom's shortest bond and so grow with it, are Ce 1.00, Pt −0.05 μB.", "This is the lowest state found from seven collinear starts. On the structure relaxed from parallel spins, rougher runs with fewer k-points give the states these energies in meV per Ce, by the share of Ce–Ce pairs that are opposed: parallel, 0; 1/4 at 3.35 Å and 3/4 at 6.42 Å, +8.4; 1/4 at 3.35 Å and 7/12 at 6.42 Å, +8.5; half at 3.35 Å and half at 6.42 Å, +13.9; all at 3.35 Å and all at 6.42 Å, +26. With the full k-points, and relaxed only where that promised a gain, the best other state of short period lies 8.7 meV per Ce higher. An order that turns over less often, as with two layers up and two down, or unevenly, as with one spin in four, lies closer to parallel spins, at +8.2 meV per Ce with the full k-points, but isn't counted as the best other state. The list leaves out further states, from +17.7 up.", "Band gap (r²SCAN+D4): none, so it is a metal. The density of states at the Fermi level, averaged over about 0.1 eV, is 0.45 per eV per atom. Its spin polarisation is 33%, in favour of the majority spin."]}, "run_times": {"this_calculation": ["r²SCAN+D4 single point, 8 runs (6 atoms): from 10 s (7×7×7 k-mesh, light settings) to 44 s (1,024 k-points, spin-polarised) on 4 vCPUs (AMD EPYC), summing to 3.8 min.", "r²SCAN+D4 single point, 6 runs (spin-polarised): from 23 s (12 atoms, 256 k-points, light settings) to 2.8 min (24 atoms, 108 k-points, light settings) on 16 vCPUs, summing to 7.5 min.", "r²SCAN+D4 relaxation (6 atoms, 7×7×7 k-mesh, spin-polarised, 5 steps): 58 s on 4 vCPUs (AMD EPYC).", "r²SCAN+D4 single point with band energies (6 atoms, 1,024 k-points, bands at 72 k-points, spin-polarised): 49 s on 4 vCPUs (AMD EPYC).", "Together these used 2.4 vCPU-hours."]}}